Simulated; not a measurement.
{"formula": "SrPdCuSbAs", "space_group": "P4/nmm", "property": "Mössbauer parameters", "of": {"nucleus": "121Sb"}, "method": {"name": "r²SCAN", "program": "dft", "known_error": "In our tests its isomer shifts missed 16 measured ones by 0.5 mm/s on average, and its quadrupole couplings missed 83 measured ones of various elements, three of them Sb's, by 10% in the median."}, "notes": ["The parameters are for atoms at rest. Velocities are for the γ ray of 37.13 keV. The coupling is eQVzz, for the ground level's tabulated quadrupole moment Q of −543 mb (Stone, IAEA, INDC(NDS)-0833, 2021).", "The isomer shift is against InSb, from the density at the nucleus by a straight line that is fitted to the measured shifts of 16 sites. In our tests that line put InSb itself at +0.47 mm/s, and not at zero. How well it ranks similar crystals hasn't been tested.", "Spin–orbit coupling is left out, which can move the gradients at and beside Sb. In our tests it moved some heavy elements' by next to nothing, and Bi's in Bi₂Se₃ by over half."], "caution": "Some of these results are doubtful; see the notes after them.", "values": {"sites": {"Sb": {"isomer_shift_mm_per_s": 1.34, "quadrupole_coupling_mm_per_s": -0.41}}}, "structure": {"origin_choice": 2, "cell": {"a": 4.515, "c": 10.458}, "sites": [["Sr", "2c", 0.25, 0.25, 0.262], ["Pd", "2c", 0.25, 0.25, 0.6097], ["Cu", "2a", 0.75, 0.25, 0], ["Sb", "2c", 0.25, 0.25, 0.8659], ["As", "2b", 0.75, 0.25, 0.5]], "relaxed_in": "r²SCAN", "starting_structure": "a calculated one from the Open Quantum Materials Database"}, "ground_state": {"method": "r²SCAN", "program": "dft", "energy_above_hull_meV_per_atom": 45, "magnetic_order": "none"}, "notes_on_the_results": {"notes": ["At Sb, a coarser mesh of k-points changes the quadrupole coupling by 0.11 mm/s.", "So its gradient, in 10²¹ V/m², isn't given as a value: Vzz = +0.94 along c (towards a neighbouring Pd) and η = 0.", "By Löwdin's projections, Sb's valence shell holds 1.56 s and 3.93 p electrons, of which the p orbital along the axis of Vzz holds 1.28 electrons, and the two across it 1.32 each on average. These counts move charge from anions to cations, so they compare only between sites with like neighbours, and to about 0.03 electron. In our tests an imbalance of under 0.2 electron followed the gradient poorly. In a few test crystals an s electron was worth about −19 mm/s of shift, and a p electron +1."]}, "run_times": {"this_property": ["r²SCAN single point with electric field gradients (10 atoms, 1,960 k-points): 34 s on 16 vCPUs (Intel Xeon).", "r²SCAN single point with electric field gradients (10 atoms, 864 k-points): 70 s on 4 vCPUs (Intel Xeon).", "r²SCAN single point (10 atoms, 432 k-points): 56 s on 4 vCPUs (Intel Xeon).", "Together these used 17 vCPU-minutes."]}}